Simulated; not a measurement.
{"formula": "Hf2Rh5Sb", "space_group": "Pbam", "property": "band gap", "method": {"name": "HSE06, without phonons or spin–orbit coupling, but for the values that name the coupling", "program": "dft", "known_error": "In our tests HSE06 closed several narrow gaps, of up to 0.3 eV, and an optical one of 0.75 eV. A zero can also be false where the real crystal has a lower symmetry."}, "caution": "The crystal's structure or ground state is in some doubt; see the notes after the results.", "values": {"band_gap_eV": 0.0, "band_gap_with_spin_orbit_eV": 0.0}, "structure": {"cell": {"a": 5.611, "b": 10.966, "c": 4.116}, "sites": [["Hf", "4g", 0.1741, 0.1442, 0], ["Rh", "2b", 0, 0, 0.5], ["Rh", "4g", 0.1974, 0.3887, 0], ["Rh", "4h", 0.0663, 0.7458, 0.5], ["Sb", "2d", 0, 0.5, 0.5]], "relaxed_in": "r²SCAN", "starting_structure": "a calculated one from the Alexandria database"}, "ground_state": {"method": "r²SCAN", "program": "dft", "energy_above_hull_meV_per_atom": 0, "band_gap_eV": 0.0, "band_gap_with_spin_orbit_eV": 0.0, "magnetic_order": "none"}, "notes_on_the_results": {"notes": ["The valence and conduction bands overlap, by at least 0.21 eV.", "When HSE06 is made self-consistent with spin–orbit coupling, any gap is still under 0.05 eV.", "The remaining notes are on the crystal's structure and ground state.", "The ground state's bands, in r²SCAN, touch or overlap only slightly, and that functional can close a real gap."]}, "run_times": {"this_property": ["HSE06 single point with band energies (16 atoms, 64 k-points, bands at 10 k-points): 2.3 min on 16 vCPUs (Intel Xeon).", "HSE06+SOC single point with band energies (16 atoms, 64 k-points, bands at 2 k-points): 21 min on 16 vCPUs (Intel Xeon).", "Together these used 6.3 vCPU-hours."]}}